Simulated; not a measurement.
{"fragment": "MoO2Br2", "formula": "MoO2Br2", "covered_by": "I*, 7 in the cell, or 5.6 a nm²", "face": "tetragonal MoSi₂(112)", "about": "Part of a network of reactions for the thermal atomic layer deposition of MoSi2 on itself. The slab was cut from the crystal at rev-vdW-DF2's lattice (a = 3.215, c = 7.867 Å), and is 8.3 Å thick, with its lowest 57% of atoms held and Si outermost. In rev-vdW-DF2 it had the lowest surface energy of 19 endings of 9 low-index faces that aren't polar, each in its smallest cell, at chemical potentials midway between those of the film's equilibria with its two neighbouring solids. In rev-vdW-DF2's tests of this slab with Cl, CO and an adatom, a finer k-mesh than the energies' moved an energy of adsorption by up to 0.02 eV (1.8%), a wider cell (where the site was the same) by 0.03 eV (2.3%), and more held layers by 0.09 eV (7.4%), where the percentages are of those energies' mean size. Its outer atoms shift off their symmetric places, in patterns that lie within 0.02 eV a cell of one another. The film is taken to be this form of the crystal, though it may grow in another, or be amorphous.", "method": "Plane-wave PAW DFT in our DFT code. rev-vdW-DF2 made the structures and vibrations, from starts that learned potentials proposed, and r²SCAN+rVV10, optB88-vdW and RPBE are single points on those structures. optB88-vdW is close kin to rev-vdW-DF2, so their agreement shows little. RPBE has no dispersion, so it binds large fragments too weakly, to the slab and to each other. A star marks what is adsorbed. Energies are electronic, with no zero-point energy unless they say so. PET-MAD ran with D3 dispersion. The slab is Mo24Si60, with its lowest 48 atoms held, in a cell of 1.24 nm² by 30 Å, with a dipole correction. Its k-mesh is 2×2 shifted for structures and 3×3 for energies, which are extrapolated from a Gaussian smearing of 0.2 eV. Each energy had a search for lower electronic states. rev-vdW-DF2's also tested for a magnet, and the other methods have spin only where it found one. In a bond or a structure the slab's atoms are marked (s) and the layer's (l), and z is from the slab's highest atom under the layer alone. Atoms count as bonded within 1.22 times the sum of their covalent radii plus 0.1 Å, and hollows of different stacking aren't told apart. Wavenumbers are with the slab held still, so by the reduced mass the stretch of a bond to one of its atoms is too low, by up to about half where that atom is much the lighter. The layer is held still too, so the stretch of a heavy atom's bond to one of its light atoms can be several times too low. The layer's copies are spectators, and whatever the equation names is added to them. Every structure has that same count, which stay whole on the slab but are arranged anew, and its energy is taken against the layer alone, as its own search arranged it, which needn't be the lowest way. What is added can squeeze the spectators into the rest of a small cell, which can cost more than on a wide face at this coverage. Only a metal atom that is added, bare or in a complex, may bond to spectators, and not if one of its ligands is their like. Any other bond to one counts as another species, and so as another step. Whether such a layer would form, or last at a process's temperature, isn't tested here.", "the_layer_alone_in_rev-vdW-DF2": {"copies_by_their_bonds": {"I to 1 Si": 6, "I to 1 Mo and 2 Si": 1}, "it_rebuilds_the_face": "It moves atoms of the slab by up to about 1.0 Å."}, "known_errors": ["Against 9 binding energies of H, O and small molecules on Ru, Rh and Ir, derived from measurements, the mean absolute error was 0.33 eV (29% of the mean size) in rev-vdW-DF2, 0.49 (43%) in r²SCAN+rVV10, 0.33 (29%) in optB88-vdW and 0.29 (25%) in RPBE. In rev-vdW-DF2, all of them were too strong. RPBE's error is mostly that of NH₃ and two alkanes, which it binds too weakly or not at all. In rev-vdW-DF2, 7 differences between them of over 0.2 eV (0.61 on average) were 25% off, and 100% had the right sign. So rev-vdW-DF2 missed our pass mark (0.2 eV and 25%, with differences under 50% off and 85% right in sign). Trends between faces are barely tested. No measured case had a halogen, a precursor or a large ligand, or was on Mo or a compound.", "In all 26 whole reactions that were checked against tabulated enthalpies (of metal halides, carbonyls and RuO₄), all four methods put the way from the gaseous precursor to the film too far uphill, by a mean 1.6 to 1.9 eV a molecule (47% to 57% of the mean size). Their spread doesn't show this error, and how it's shared among the steps is unknown.", "That check is of clean faces. Among spectators only two values were checked, water's binding among O on Ru and CO's barrier to burning among O on Rh (with 0.44 of a layer, against the measured 0.5), and the mean absolute error was 0.18 eV (20% of the mean size) in rev-vdW-DF2, 0.33 (37%) in r²SCAN+rVV10, 0.18 (21%) in optB88-vdW and 0.27 (30%) in RPBE. These are too few for a pass.", "A lower arrangement may exist. A fragment that is no step's reactant has seldom had such a start.", "Of 161 random states and tops on covered faces, a search twice as long from another seed found one lower by over 0.1 eV for 29 (18%), by 1.12 eV at most, and only a higher one for 25. It found one for 1 of the 2 that had none.", "In 14 random cases with no spin in the narrower cells, VASP's r²SCAN+rVV10 gave the saddles' heights over their two ends within 0.008 eV of this program's on average (1.0% of their mean size), and 0.04 eV at worst."], "search": "The learned potential PET-MAD relaxed 112 starts, and then 96 changes to the lowest. The starts brought the free molecule down onto the layer or into a hole in it, or took its poses from the clean face, so a lower form may lie behind a barrier. Some were set aside, as one of the slab's atoms left its site (19 starts); two spectators came within bonding distance (9 starts); it broke up (3 starts); a spectator rose out of contact with the slab (2 starts). Another learned potential relaxed the lowest again. DFT relaxed 4 of the proposed structures.", "reaction": "MoO2Br2(g) → MoO2Br2*", "its_energy_eV": {"covered": {"rev-vdW-DF2": -2.32, "r²SCAN+rVV10": -2.7, "optB88-vdW": -2.48, "RPBE": 0.52, "range": "3.22 eV, 161% of their mean size (0.38 eV without RPBE)", "signs": "differ, but only by RPBE's"}, "clean": {"rev-vdW-DF2": -3.04, "r²SCAN+rVV10": -3.33, "optB88-vdW": -3.1, "RPBE": -1.43}}, "rise_from_the_clean_face_eV": {"rev-vdW-DF2": 0.72, "r²SCAN+rVV10": 0.64, "optB88-vdW": 0.61, "RPBE": 1.95, "range": "1.34 eV, 137% of their mean size (0.11 eV without RPBE)", "signs": "agree"}, "entrance": {"about": "A rough estimate of what it costs to get through the layer. PET-MAD pressed the molecule through the layer onto the slab and lifted it off in several ways, and DFT relaxed only the highest point of the lowest one or two, with the height of its centre held and springs that keep its bonds from stretching far, which can raise it. A point whose layer then moved by over 0.8 Å is passed over, so the easiest way in may be lower. It lay 1.7 Å from the slab. That is no saddle, it includes any rearranging of the layer, and the factor has no entropy. The layer moved by up to 0.6 Å in that relaxation, so a point further in may lie higher.", "above_the_free_molecule_eV": {"rev-vdW-DF2": 0.17, "r²SCAN+rVV10": 0.11, "optB88-vdW": 0.11, "RPBE": 2.29, "range": "2.18 eV, 325% of their mean size (0.06 eV without RPBE)", "signs": "agree"}, "°C": [200, 300, 400], "log10_Boltzmann_factor": {"rev-vdW-DF2": [-1.8, -1.5, -1.3], "r²SCAN+rVV10": [-1.2, -1.0, -0.8], "optB88-vdW": [-1.2, -1.0, -0.8], "RPBE": [-24.4, -20.1, -17.2], "range": [23.2, 19.1, 16.4], "range_without_RPBE": [0.6, 0.5, 0.5]}}, "in_rev-vdW-DF2": {"bonded": "Mo to 2 Mo and 4 Si; Br to 1 Si; O to 1 Mo and 1 Si (×2)", "bonded_on_the_clean_face": "Mo to 1 Mo and 3 Si; Br to 1 Si; O to 1 Si (×2)", "bonds_to_the_slab_Å": {"Mo1–Si(s)": [2.5, 2.53, 2.68, 3.1], "Mo1–Mo(s)": [2.96, 3.02], "Br3–Si(s)": [2.49], "O4–Si(s)": [1.72], "O4–Mo(s)": [2.18], "O5–Si(s)": [1.72], "O5–Mo(s)": [2.17]}, "own_bonds_Å": {"Mo1–Br2": 2.48, "Mo1–Br3": 2.79, "Mo1–O4": 2.03, "Mo1–O5": 2.03}, "bader_charge_e": -2.42, "bader_charges_e": {"Mo1": 1.18, "Br2": -0.41, "Br3": -0.5, "O4": -1.35, "O5": -1.33}, "work_function_eV": {"the_layer_alone": 5.22, "with_it": 5.13}, "to_the_nearest_spectators_Å": ["Br2–I(l) 3.39", "Br3–I(l) 3.65", "Br2–I(l) 3.68"], "structure_Å": "Mo1 0.00 0.00 0.30; Br2 1.17 0.68 2.37; Br3 -1.25 -1.76 2.06; O4 -1.64 1.20 0.25; O5 1.10 -1.70 0.20; Si(s) -0.14 -0.10 -2.23; Mo(s) 2.22 -0.87 -1.46; Mo(s) -0.85 2.29 -1.47; Si(s) -1.72 -1.63 -0.96; Si(s) 1.58 1.57 -0.85; Si(s) 0.11 -3.09 0.46; Si(s) -3.21 0.51 0.29; I(l) 1.46 4.05 2.25; I(l) 1.03 -4.59 2.29; I(l) 3.75 -1.94 2.18"}, "doubts": ["Some of these results are doubtful; see the notes after them."], "notes_on_the_results": {"doubts": ["MoO2Br2*, with the layer, moves an atom of the slab by about 1.35 Å, so it doesn't simply lie on the face as that was cut.", "In rev-vdW-DF2 3 of 5 starts of MoO2Br2* on the clean face didn't stay as they were. The lowest of those became MoO2* + 2 Br*, 1.08 eV below the given state, which may be short-lived."]}, "run_times": ["a search for a fragment's layers with the learned potential PET-MAD (102 atoms): 2,400 s on 16 vCPUs (AMD EPYC).", "anneals by molecular dynamics, and relaxations with a learned potential, and not DFT (91 atoms): 99 s on one shared H100.", "relaxations with a learned potential, and not DFT, 2 runs (91 to 96 atoms): 1 to 2 s each on one shared H100.", "rev-vdW-DF2 relaxation of a slab in our DFT code, 9 runs (91 to 96 atoms): 82 to 500 s each on 16 vCPUs (AMD EPYC, Intel Xeon).", "rev-vdW-DF2 single point on a slab in our DFT code, with a search for lower electronic states, 7 runs (91 to 96 atoms): 32 to 595 s each on 16 vCPUs (AMD EPYC, Intel Xeon).", "a search for a fragment's poses with the learned potential PET-MAD (89 atoms): 1,101 s on 16 vCPUs (AMD EPYC).", "a search for a fragment's poses among spectators with the learned potential PET-MAD (96 atoms): 2,033 s on 16 vCPUs (Intel Xeon).", "r²SCAN+rVV10 single point on a slab in our DFT code, with a search for lower electronic states, 4 runs (91 to 96 atoms): 121 to 212 s each on 16 vCPUs (AMD EPYC, Intel Xeon).", "optB88-vdW single point on a slab in our DFT code, with a search for lower electronic states, 4 runs (91 to 96 atoms): 49 to 146 s each on 16 vCPUs (AMD EPYC, Intel Xeon).", "RPBE single point on a slab in our DFT code, with a search for lower electronic states, 4 runs (91 to 96 atoms): 39 to 129 s each on 16 vCPUs (AMD EPYC, Intel Xeon).", "rev-vdW-DF2 force constants of an adsorbate by finite differences in our DFT code (96 atoms): 604 s on 16 vCPUs (AMD EPYC).", "rev-vdW-DF2 relaxation with a molecule's height held in our DFT code, with the learned potential PET-MAD choosing the steps, 2 runs (96 atoms): 298 to 319 s each on 16 vCPUs (AMD EPYC, Intel Xeon)."]}